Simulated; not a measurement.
{"formula": "CsEuMgTe3", "space_group": "Cmcm", "property": "orbital make-up of the electronic states", "method": {"name": "r²SCAN+rVV10, with Löwdin's projections of the states", "program": "our DFT code", "known_error": "In our tests on 61 crystals, our DFT code and VASP agreed within 0.05 eV on a centre and 1 point on a share nine times in ten, but another choice of orbitals often changes a share by 10 to 60% of itself, and typically moves a centre by 0.1 eV, or by 0.3 for an early metal's d and 0.7 for a metal's p."}, "notes": ["Our DFT code projects the states on free atoms' orbitals, made orthogonal by Löwdin's method, and our own script averages over energy, so counts and shares are approximate.", "A shell's centre is the mean energy of the middle 80% of its filled states, over all its element's atoms, and its marks are the means around their 10% and 90% points. Its count includes its share of the bonds, so a formally empty shell has one too.", "Energies are from the Fermi level, and states are counted down to −12 eV, or −17 for Cs 5p, Eu 5d, Te 5s and Te 5p. A shell may have gaps between its marks, so its centre is a mean and needn't be a level. Weight in a distant band can pull a mark far out, and the centre too.", "Densities of states are of both spins, and are converged to about 5%, except beside narrow peaks and in dips. Those at the Fermi level are averaged over about 0.1 eV, so beside a steep edge they take in its tail.", "The empty d shell of Cs isn't projected on, though those of Ca, Sr and Ba are. So the other atoms' figures take in part of that weight, and can read up to about a fifth higher than they would beside one of those three.", "The rest of the states lies in shells that aren't named, such as most elements' outer s, or in no orbital, as between the atoms. Most metals' empty p shells aren't projected on, so their neighbours' counts and shares take in part of that weight.", "The d shell of Eu is wide enough to take in part of the neighbours' states, so its weight in the filled states and at the Fermi level can be too high.", "These states are calculated without spin–orbit coupling, which would split Cs 5p, Eu 4f and Te 5p.", "The remaining notes are on the crystal's structure and ground state.", "r²SCAN puts Eu's filled 4f levels too high, which narrows the gap of a compound of divalent Eu or closes it, and its volume can be 5% too small."], "caution": "The crystal's structure or ground state is in some doubt; see the notes after the results.", "structure": {"cell": {"a": 4.626, "b": 16.459, "c": 12.15}, "sites": [["Cs", "4c", 0, 0.2574, 0.25], ["Eu", "4a", 0, 0, 0], ["Mg", "4c", 0, 0.5387, 0.25], ["Te", "4c", 0, 0.9407, 0.25], ["Te", "8f", 0, 0.3736, 0.5549]], "relaxed_in": "r²SCAN+rVV10", "starting_structure": "a calculated one, made by putting other elements into a structure from the Materials Project or the Crystallography Open Database and relaxing it with the learned potential PET-OMat"}, "values": {"filled_shells": {"Cs 5p": {"electrons_per_atom": 6.0, "centre_eV": -8.14, "lower_mark_eV": -8.3, "upper_mark_eV": -8.1}, "Eu 5d": {"electrons_per_atom": 1.8, "centre_eV": null, "lower_mark_eV": null, "upper_mark_eV": -0.8}, "Eu 4f": {"electrons_per_atom": 6.6, "centre_eV": -0.64, "lower_mark_eV": -1.0, "upper_mark_eV": -0.3}, "Te 5s": {"electrons_per_atom": 1.8, "centre_eV": -9.96, "lower_mark_eV": -10.4, "upper_mark_eV": -8.8}, "Te 5p": {"electrons_per_atom": 4.8, "centre_eV": -1.38, "lower_mark_eV": -2.7, "upper_mark_eV": -0.5}}, "states_at_the_fermi_level_per_eV_per_atom": 0.46, "mean_states_per_eV_per_atom_in_ranges_from_the_fermi_level": {"−1.5 to 0 eV": 1.87, "−0.3 to 0 eV": 0.61, "0 to 0.3 eV": 0.52, "0 to 1.5 eV": 0.11}, "shares_at_the_fermi_level_percent": {"Eu 4f": 53, "Te 5p": 44, "Eu 5d": 2, "the rest": 2}, "states_at_the_fermi_level_per_eV_per_atom_of_its_element": {"Eu 5d": 0.054, "Eu 4f": 1.46, "Te 5s": 0.002, "Te 5p": 0.4}}, "ground_state": {"method": "r²SCAN+rVV10", "program": "our DFT code", "energy_above_hull_meV_per_atom": 59, "magnetic_order": "antiferromagnetic", "kind_of_order_is_decided_in_this_method": false}, "notes_on_the_results": {"notes": ["Part of Eu 5d lies far down, among the s bands, which pull its lower mark down to −9.9 eV, and can pull its centre too, which comes out at −2.79 eV, so neither is given as a value.", "Within 1.5 eV of the Fermi level the density of states, per eV and atom and averaged over about 0.1 eV, is highest (3.11) at −0.55 eV. It stays above half of that from −1.43 to −0.38 eV. Within 1.5 eV of the Fermi level it is lowest (0.000) at +1.45 eV.", "The remaining notes are on the crystal's structure and ground state.", "The magnetic order is undecided, since the lowest states are too close to rank with confidence.", "r²SCAN+rVV10 can choose the wrong magnetic order in a metal."]}, "run_times": {"this_property": ["Our DFT code, r²SCAN+rVV10 single point with density of states (24 atoms, 72 k-points, 336-point k-mesh for the density of states, spin-polarised): 7.9 min on 16 vCPUs (AMD EPYC)."]}}